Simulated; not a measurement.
{"formula": "Sr2Pd3Sn2", "space_group": "C2/m", "property": "relaxed structure and formation energy", "method": {"name": "r²SCAN", "program": "dft", "known_error": "On alloys and other crystals with few anions or none in our tests, it missed measured formation enthalpies by 0.05 eV per atom and volumes by 1.5% on average. Its competing phases and elements may have used any of our builds. Put on one zero, their energies agreed within 0.13 meV per atom in nine of ten, but about one magnetic run in fifty ended in another state."}, "notes": ["A learned potential took the relaxation's first steps, and DFT finished it. No distortion of lower symmetry was looked for, except any that an order of spins or orbitals brings, so the crystal may be unstable against one.", "The values with spin–orbit coupling rest on a further run, with no atom moved. All the others leave it out.", "The hull is built from a list of measured and predicted phases of these elements, in the same method. Most of those were relaxed by a learned potential and then loosely by DFT, which in a few left the potential's cell as it was.", "In our tests the cohesive energies of 22 transition metals missed by 0.4 eV per atom on average, and a compound carries its elements' errors in proportion.", "The states at the Fermi level are averaged over about 0.1 eV.", "A label such as Pd1 counts that element's sites, in the structure's order.", "The formation energy is relative to fcc Sr (ferromagnetic in r²SCAN, unlike the real metal; the moments lower that metal by about 8 meV per Sr atom), fcc Pd (ferromagnetic in r²SCAN, unlike the real metal; the moments lower that metal by about 10 meV per Pd atom) and grey Sn.", "Our list of phases has no other structure of this formula, so none was compared.", "r²SCAN puts grey tin, the reference for Sn, about 0.1 eV per atom too far below white tin, the metal (against the real difference in Mehl et al., arXiv:2010.07168). So a metal's formation energy can be about 0.1 eV too high for each Sn atom, as our fit to measured intermetallics also finds, with a wide scatter. That changes its energy above the hull only where elemental Sn is a competing phase."], "structure": {"cell": {"a": 11.935, "b": 4.252, "c": 7.442, "beta": 113.92}, "sites": [["Sr", "4i", 0.3731, 0, 0.2508], ["Pd", "2a", 0, 0, 0], ["Pd", "4i", 0.1548, 0, 0.4284], ["Sn", "4i", 0.3558, 0, 0.7863]], "relaxed_in": "r²SCAN", "before_relaxation": {"source": "a calculated one from the Alexandria database", "space_group": "C2/m", "cell": {"a": 11.924, "b": 4.281, "c": 7.509, "beta": 114.27}, "sites": [["Sr", "4i", 0.374, 0, 0.2496], ["Pd", "2a", 0, 0, 0], ["Pd", "4i", 0.1499, 0, 0.4295], ["Sn", "4i", 0.354, 0, 0.7852]]}}, "values": {"formation_energy_eV_per_atom": -0.692, "energy_above_hull_meV_per_atom": 80, "cohesive_energy_eV_per_atom": 3.89, "band_gap_eV": 0.0, "states_at_fermi_level_per_eV_per_atom": 0.3, "unenhanced_sommerfeld_coefficient_mJ_per_K2_per_mol_of_atoms": 0.7, "density_g_per_cm3": 7.04, "volume_Å3_per_atom": 24.66, "magnetic_order": "none", "formation_energy_with_spin_orbit_eV_per_atom": -0.688, "band_gap_with_spin_orbit_eV": 0.0, "states_at_fermi_level_with_spin_orbit_per_eV_per_atom": 0.3, "dimensions_of_bonding": 3, "is_polar": false, "nearest_neighbours_Å": {"Pd–Sn": 2.63, "Sr–Pd": 3.31}, "neighbours": {"Sr": "8 Pd at 3.31 to 4.07 Å, 4 Sn (1 at 3.36 and 3 at 3.38 Å) and 5 Sr (1 at 3.72, 2 at 4.25 and 2 at 4.27 Å) [1 more Sn at 4.07 Å]", "Pd1": "4 Sn at 2.79 Å, 2 Pd at 2.97 Å and 4 Sr at 3.55 Å", "Pd2": "3 Sn (2 at 2.63 and 1 at 2.77 Å), 3 Pd (1 at 2.97 and 2 at 2.98 Å) and 5 Sr (2 at 3.31, 1 at 3.37 and 2 at 3.74 Å)", "Sn": "5 Pd (2 at 2.63, 1 at 2.77 and 2 at 2.79 Å) and 4 Sr (1 at 3.36 and 3 at 3.38 Å)"}, "shortest_distances_of_other_pairs_Å": {"Sn–Sn": 3.62}, "lowest_mixture_of_other_formulas": [{"formula": "SrPd2Sn", "space_group": "Pnma", "share_of_atoms": 0.571, "formation_energy_eV_per_atom": -0.744, "structure_is_from": "Alexandria"}, {"formula": "SrPdSn", "space_group": "P2_1/c", "share_of_atoms": 0.429, "formation_energy_eV_per_atom": -0.808, "structure_is_from": "Alexandria"}], "energy_above_that_mixture_meV_per_atom": 80}, "notes_on_the_results": {"notes": ["No lower state came from starting with parallel spins.", "Its electrons could fill whole bands, but these overlap the next by at least 1.72 eV."]}, "run_times": {"relaxation_and_ground_state": ["The learned potential PET-MAD, first guess at the structure, which DFT may not use (7 atoms): 12 s on 4 vCPUs (AMD EPYC).", "r²SCAN single point, 4 runs (7 atoms): from 10 s (200 k-points, light settings) to 21 s (200 k-points, spin-polarised, light settings) on 4 vCPUs (AMD EPYC), summing to 60 s.", "r²SCAN single point (7 atoms, 525 k-points): 9 s on 16 vCPUs (AMD EPYC).", "r²SCAN relaxation (7 atoms, 240 k-points, 7 steps): 16 s on 16 vCPUs (AMD EPYC).", "r²SCAN single point with band energies (7 atoms, 288 k-points, bands at 386 k-points): 15 s on 16 vCPUs (AMD EPYC).", "r²SCAN single point with density of states (7 atoms, 108 k-points, 864-point k-mesh for the density of states): 8 s on 16 vCPUs (AMD EPYC).", "r²SCAN+SOC single point with density of states (7 atoms, 108 k-points, 864-point k-mesh for the density of states): 32 s on 16 vCPUs (AMD EPYC).", "Together these used 26 vCPU-minutes."]}}